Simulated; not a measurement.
{"formula": "CaSbO2Br", "space_group": "P2_1/m", "property": "relaxed structure and formation energy", "method": {"name": "r²SCAN", "program": "dft", "known_error": "On oxides and halides in our tests, it missed measured formation enthalpies by 0.07 eV per atom and volumes by 1% on average. Its competing phases and elements may have used any of our builds. Put on one zero, their energies agreed within 0.13 meV per atom in nine of ten, but about one magnetic run in fifty ended in another state."}, "notes": ["A learned potential took the relaxation's first steps, and DFT finished it. No distortion of lower symmetry was looked for, except any that an order of spins or orbitals brings, so the crystal may be unstable against one.", "The values with spin–orbit coupling rest on a further run, with no atom moved. All the others leave it out.", "The hull is built from a list of measured and predicted phases of these elements, in the same method. Most of those were relaxed by a learned potential and then loosely by DFT, which in a few left the potential's cell as it was.", "A label such as O1 counts that element's sites, in the structure's order.", "The gap in r²SCAN is typically 20 to 30% too narrow, by our tests."], "values": {"formation_energy_eV_per_atom": -2.16, "energy_above_hull_meV_per_atom": 0, "cohesive_energy_eV_per_atom": 4.49, "band_gap_eV": 3.58, "gap_is_direct": false, "least_direct_gap_eV": 4.09, "density_g_per_cm3": 4.48, "volume_Å3_per_atom": 20.3, "magnetic_order": "none", "formation_energy_with_spin_orbit_eV_per_atom": -2.152, "band_gap_with_spin_orbit_eV": 3.54, "least_direct_gap_with_spin_orbit_eV": 4.05, "dimensions_of_bonding": 3, "is_polar": false, "nearest_neighbours_Å": {"Sb–O": 1.97, "Ca–O": 2.32, "Ca–Br": 2.97}, "neighbours": {"Ca": "4 O (2 at 2.32, 1 at 2.39 and 1 at 2.59 Å) and 3 Br (1 at 2.97 and 2 at 3.07 Å)", "Sb": "4 O (1 at 1.97, 1 at 2.09 and 2 at 2.20 Å) [SbO₄, all to one side, with angles of 72, 83, 111 and 134°]", "O1": "3 Sb (1 at 2.09 and 2 at 2.20 Å) and 1 Ca at 2.59 Å", "O2": "1 Sb at 1.97 Å and 3 Ca (2 at 2.32 and 1 at 2.39 Å)", "Br": "3 Ca (1 at 2.97 and 2 at 3.07 Å)"}, "shortest_distances_of_other_pairs_Å": {"Sb–Sb": 3.47, "Ca–Ca": 3.51, "Ca–Sb": 3.56}, "lowest_mixture_of_other_formulas": [{"formula": "Ca2Sb2O7", "space_group": "Imma", "share_of_atoms": 0.569, "formation_energy_eV_per_atom": -2.36, "structure_is_from": "the Materials Project"}, {"formula": "CaBr2", "space_group": "R-3m", "share_of_atoms": 0.29, "formation_energy_eV_per_atom": -2.313, "structure_is_from": "Alexandria"}, {"formula": "Sb8O11Br2", "space_group": "P-1", "share_of_atoms": 0.072, "formation_energy_eV_per_atom": -1.343, "structure_is_from": "the Materials Project"}, {"formula": "Sb", "share_of_atoms": 0.069}], "energy_above_that_mixture_meV_per_atom": -50}, "structure": {"cell": {"a": 6.775, "b": 4.053, "c": 7.637, "beta": 104.5}, "sites": [["Ca", "2e", 0.1733, 0.25, 0.4249], ["Sb", "2e", 0.1553, 0.25, 0.9077], ["O", "2e", 0.9698, 0.25, 0.0895], ["O", "2e", 0.9902, 0.25, 0.6554], ["Br", "2e", 0.5645, 0.25, 0.3152]], "relaxed_in": "r²SCAN", "before_relaxation": {"source": "a calculated one, made by putting other elements into a structure from the Materials Project or the Crystallography Open Database and relaxing it with the learned potential PET-OMat", "space_group": "P2_1/m", "cell": {"a": 6.848, "b": 4.087, "c": 7.722, "beta": 104.48}, "sites": [["Ca", "2e", 0.1743, 0.25, 0.4267], ["Sb", "2e", 0.1542, 0.25, 0.9058], ["O", "2e", 0.972, 0.25, 0.0913], ["O", "2e", 0.9883, 0.25, 0.6525], ["Br", "2e", 0.5617, 0.25, 0.3108]]}}, "notes_on_the_results": {"notes": ["Through its 4 O and 3 Br, Ca shares edges with 6 Ca and 2 Sb, and corners with 2 Sb. Through its 4 O, Sb shares edges with 2 Ca and 2 Sb, and corners with 2 Ca and 2 Sb (Sb–O–Sb 134°).", "The formation energy is relative to fcc Ca, rhombohedral Sb, O₂ molecules and solid Br₂.", "The CaBr₂ in the mixture lies 8 meV per atom below a measured form, which is in space group Pnnm (COD 4031227).", "Another structure of this formula, one from Alexandria in space group Cmcm, lies 4 meV per atom below the crystal, which counts as a tie, and its volume is about 8% smaller.", "The relaxed crystal is itself among the listed phases, one from OQMD.", "No moments survive from a start with parallel spins.", "The band gap is indirect, from a point near k = (0.26, 0, 0.31) to a point near k = (0.5, 0.38, −0.5). The least direct gap lies at a point near k = (0.48, 0.29, 0). Here k is in the reciprocal axes of the conventional cell."]}, "run_times": {"relaxation_and_ground_state": ["r²SCAN single point, 3 runs (10 atoms): from 8 s (32 k-points) to 23 s (180 k-points) on 4 vCPUs (Intel Xeon), summing to 43 s.", "r²SCAN relaxation (10 atoms, 48 k-points, 6 steps): 17 s on 4 vCPUs (Intel Xeon).", "r²SCAN single point with band energies (10 atoms, 48 k-points, bands at 102 k-points): 17 s on 16 vCPUs (Intel Xeon).", "r²SCAN single point with band energies, 2 runs (10 atoms, 48 k-points): 12 s (bands at 26 k-points) and 20 s (bands at 45 k-points) on 4 vCPUs (Intel Xeon).", "r²SCAN+SOC single point with band energies (10 atoms, 32 k-points, bands at 16 k-points): 5 s on 16 vCPUs (AMD EPYC).", "Together these used 12 vCPU-minutes."]}}